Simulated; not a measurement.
{"step": "Ta(C2H5)F4* → Ta(C2H4)F4* + H*", "face": "Al₃Ta(110)", "about": "Part of a network of reactions for the thermal atomic layer deposition of Al3Ta on itself. The slab was cut from the crystal at rev-vdW-DF2's lattice (a = 3.846, c = 8.550 Å), and is 8.1 Å thick, with its lowest 57% of atoms held and Al outermost. In rev-vdW-DF2 it had the lowest surface energy of 23 endings of 9 low-index faces that aren't polar, each in its smallest cell, at chemical potentials midway between those of the film's equilibria with its two neighbouring solids. In rev-vdW-DF2's tests of this slab with Cl, CO and an adatom, a finer k-mesh than the energies' moved an energy of adsorption by up to 0.01 eV (0.7%), a wider cell (where the site was the same) by 0.01 eV (0.6%), and more held layers by 0.04 eV (2.3%), where the percentages are of those energies' mean size.", "method": "Plane-wave PAW DFT in our DFT code. rev-vdW-DF2 made the structures and vibrations, from starts that learned potentials proposed, and r²SCAN+rVV10, optB88-vdW and RPBE are single points on those structures. optB88-vdW is close kin to rev-vdW-DF2, so their agreement shows little, and RPBE has no dispersion, so it binds large fragments too weakly. A star marks what is adsorbed. Each fragment is alone in its cell on a clean face, where a film that grows is crowded and rough. Energies are electronic, with no zero-point energy unless they say so. The slab is Al66Ta18, with its lowest 48 atoms held, in a cell of 1.40 nm² by 27.5 Å, with a dipole correction. Its k-mesh is 2×2 shifted for structures and 3×3 for energies, which are extrapolated from a Gaussian smearing of 0.2 eV. Each energy had a search for lower electronic states. rev-vdW-DF2's also tested for a magnet, and the other methods have spin only where it found one. Wavenumbers are with the slab held still, so by the reduced mass the stretch of a bond to one of its atoms is too low, by up to about half where that atom is much the lighter. Reactants and products are each at their lowest found, and apart, from runs that aren't among those timed here. Atoms count as bonded within 1.22 times the sum of their covalent radii plus 0.1 Å, and hollows of different stacking aren't told apart.", "search": "The learned potential PET-MAD began 18 scans and 40 guesses with the bonds half made, and refined the lowest, which it also tried at 24 other places. Another learned potential climbed from 32 copies of the lowest tops. DFT tried 3 of the lowest paths, and a lower one may exist. Moves between sites and conformers are taken to be faster than the step. One calculator jumped between all these structures, which is the likely cause of any warning on its trajectory's energy.", "known_errors": ["Against 15 barriers of small molecules on Ru, Rh, Ir and NiAl, derived from measurements (three are those of functionals that match molecular beams, one of them RPBE), the mean absolute error was 0.41 eV (46% of the mean size) in rev-vdW-DF2, 0.50 (55%) in r²SCAN+rVV10, 0.35 (39%) in optB88-vdW and 0.16 (18%) in RPBE. On average rev-vdW-DF2 put the 7 from the gas 0.56 eV (77%) too low, the 5 splittings on the surface 0.29 eV (31%) too low and the 3 recombinations 0.28 eV (22%) too high. In rev-vdW-DF2, 29 differences between them of over 0.2 eV (0.87 on average) were 58% off, and 86% had the right sign. So rev-vdW-DF2 missed our pass mark (0.2 eV and 25%, with differences under 50% off and 85% right in sign). RPBE met it. Trends between faces are barely tested. No measured case had a halogen, a precursor or a large ligand, or was on Mo or a silicide.", "In all 26 whole reactions that were checked against tabulated enthalpies (of metal halides, carbonyls and RuO₄), all four methods put the way from the gaseous precursor to the film too far uphill, by a mean 1.6 to 1.9 eV a molecule (47% to 57% of the mean size). Their spread doesn't show this error, and how it's shared among the steps is unknown.", "A random 162 steps were searched again on PET-MAD alone, about three times as hard and from another seed. In rev-vdW-DF2 its top was over 0.1 eV lower (about 14% of a typical barrier) in 24, and that much higher in 11. Only 10 of the lower ones were converged saddles that lead to the products, and those were at most 0.5 eV lower.", "As a test of the program alone, VASP made r²SCAN+rVV10 single points on the same structures for 1099 steps of smaller fragments without spin. Its barriers differed from our DFT code's by a mean 0.004 eV (0.6% of their mean size), and by at most 0.03."], "outcome": "The top is a saddle that was converged on DFT's forces, with a negative curvature along its mode. DFT relaxations from its two sides gave the structures before and after it. Those could stop at 0.05 eV/Å, so either may be a shelf and no true minimum.", "top_above_the_reactants_eV": {"rev-vdW-DF2": 0.76, "r²SCAN+rVV10": 0.81, "optB88-vdW": 0.77, "RPBE": 0.77, "range": "0.05 eV, 6% of their mean size (0.05 eV without RPBE)"}, "reaction_energy_eV": {"rev-vdW-DF2": 0.28, "r²SCAN+rVV10": 0.33, "optB88-vdW": 0.32, "RPBE": 0.23, "range": "0.10 eV, 34% of their mean size (0.05 eV without RPBE)", "signs": "agree"}, "rates": {"about": "By transition-state theory, at kT/h over the highest in free energy of the top and the two sides, with no tunnelling, diffusion or count of equivalent paths. Where two fragments meet, a constant is per site, and is to be multiplied by both coverages. The adsorbate's atoms vibrate harmonically on a rigid slab, with imaginary modes and those under 50 cm⁻¹ raised to that, which understates the entropy of what is loosely bound.", "°C": [200, 300, 400], "forward": {"rev-vdW-DF2_zero_point_change_to_the_top_eV": -0.1, "rev-vdW-DF2_prefactor_over_the_top_at_300_°C_per_s": "2.0e+12", "log10_rate_constant_per_s": {"rev-vdW-DF2": [5.3, 6.6, 7.5], "r²SCAN+rVV10": [4.7, 6.1, 7.0], "optB88-vdW": [5.1, 6.4, 7.3], "RPBE": [5.1, 6.4, 7.3], "range": [0.6, 0.5, 0.5], "range_without_RPBE": [0.6, 0.5, 0.5]}}, "backward": {"rev-vdW-DF2_zero_point_change_to_the_top_eV": 0.06, "rev-vdW-DF2_prefactor_over_the_top_at_300_°C_per_s": "1.3e+13", "log10_rate_constant_per_s": {"rev-vdW-DF2": [7.4, 8.4, 9.1], "r²SCAN+rVV10": [7.2, 8.3, 9.0], "optB88-vdW": [7.5, 8.5, 9.2], "RPBE": [6.6, 7.8, 8.6], "range": [0.9, 0.7, 0.6], "range_without_RPBE": [0.3, 0.2, 0.2]}}}, "in_rev-vdW-DF2": {"apart": {"Ta(C2H5)F4*": "Ta to 4 Al and 1 Ta; F to 1 Al (×4)", "Ta(C2H4)F4*": "Ta to 4 Al and 1 Ta; C to 1 Al; F to 1 Al (×3)", "H*": "H to 2 Al"}, "along_the_path": {"before": {"eV_against_the_top_on_the_structures_mesh": -0.7, "parting_C5–H8_Å": 1.1, "bonded": "Ta to 4 Al and 1 Ta; F to 1 Al (×4)"}, "top": {"eV_against_the_top_on_the_structures_mesh": 0.0, "parting_C5–H8_Å": 1.76, "bonded": "Ta to 4 Al and 1 Ta; F to 1 Al (×4)"}, "after": {"eV_against_the_top_on_the_structures_mesh": -0.04, "parting_C5–H8_Å": 2.3, "bonded": "Ta to 4 Al and 1 Ta; F to 1 Al (×4)"}}, "at_the_top": {"bonds_to_the_slab_Å": {"Ta1–Ta(s)": [2.76], "Ta1–Al(s)": [2.95, 2.95, 3.02, 3.02], "F9–Al(s)": [1.82], "F10–Al(s)": [1.91], "F11–Al(s)": [1.82], "F12–Al(s)": [1.91]}, "own_bonds_Å": {"Ta1–C2": 2.39, "Ta1–C5": 2.61, "C2–C5": 1.39, "Ta1–H8": 1.82, "Ta1–F9": 2.18, "Ta1–F10": 2.1, "Ta1–F11": 2.18, "Ta1–F12": 2.1}, "bader_charge_e": -2.14, "bader_charges_e": {"Ta1": 1.6, "C2": -0.22, "C5": -0.05, "F9": -0.86, "F10": -0.84, "F11": -0.86, "F12": -0.84}, "work_function_eV": {"clean": 4.01, "with_it": 3.88}, "d_band_centre_of_the_bonded_atoms_when_clean_eV": 0.47, "largest_move_of_a_slab_atom_Å": 0.15, "wavenumbers_cm-1": "366i 68 74 98 101 129 130 185 205 252 282 285 287 320 320 337 391 406 417 417 423 614 809 848 911 1049 1084 1202 1245 1407 1490 1659 3031 3055 3116 3145", "structure_Å": "Ta1 0.00 0.00 1.53; C2 -0.52 0.00 3.86; H3 -0.05 0.93 4.19; H4 -0.06 -0.93 4.19; C5 -1.83 0.00 3.40; H6 -2.40 0.93 3.36; H7 -2.41 -0.92 3.36; H8 -1.82 0.00 1.63; F9 -0.81 2.01 1.80; F10 1.54 1.39 1.87; F11 -0.81 -2.01 1.80; F12 1.54 -1.39 1.87; Ta(s) 0.17 0.00 -1.22; Al(s) -1.23 2.23 0.05; Al(s) 1.65 -2.09 0.10; Al(s) 1.65 2.09 0.10; Al(s) -1.24 -2.23 0.05"}}, "run_times": ["a search for a fragment's poses with the learned potential PET-MAD (96 atoms): 311 s on 16 vCPUs (AMD EPYC).", "a search for a step's saddles with the learned potential PET-MAD (96 atoms): 1,787 s on 16 vCPUs (AMD EPYC).", "rev-vdW-DF2 search for a saddle and its ends in our DFT code, with the learned potential PET-MAD choosing the steps (96 atoms): 886 s on 16 vCPUs (AMD EPYC).", "rev-vdW-DF2 relaxation of a slab in our DFT code (84 atoms): 35 s on 16 vCPUs (AMD EPYC).", "rev-vdW-DF2 single point on a slab in our DFT code, with a search for lower electronic states, 3 runs (84 to 96 atoms): 17 to 236 s each on 16 vCPUs (AMD EPYC).", "r²SCAN+rVV10 single point on a slab in our DFT code, with a search for lower electronic states, 2 runs (84 to 96 atoms): 101 to 459 s each on 16 vCPUs (AMD EPYC, Intel Xeon).", "optB88-vdW single point on a slab in our DFT code, with a search for lower electronic states, 2 runs (84 to 96 atoms): 38 to 72 s each on 16 vCPUs (AMD EPYC).", "RPBE single point on a slab in our DFT code, with a search for lower electronic states, 2 runs (84 to 96 atoms): 43 to 149 s each on 16 vCPUs (AMD EPYC, Intel Xeon).", "searches for saddles and their ends with a learned potential, and not DFT (96 atoms): 35 s on one shared H100.", "rev-vdW-DF2 force constants of an adsorbate by finite differences in our DFT code, 2 runs (96 atoms): 565 to 612 s each on 16 vCPUs (AMD EPYC)."]}